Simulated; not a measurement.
{"formula": "Tl2InNpO6", "space_group": "Fm-3m", "property": "band gap", "method": {"name": "HSE06, without phonons or spin–orbit coupling, but for the values that name the coupling", "program": "dft", "known_error": "In our three tests on gaps that end in an empty f level, HSE06 without spin–orbit coupling lay 0 to 1.1 eV above the measured optical gap."}, "notes": ["The change that spin–orbit coupling makes to the gap is from HSE06 made self-consistent with it."], "caution": "The crystal's structure or ground state is in some doubt; see the notes after the results.", "structure": {"cell": {"a": 8.436}, "sites": [["Tl", "8c", 0.25, 0.25, 0.25], ["In", "4a", 0, 0, 0], ["Np", "4b", 0.5, 0.5, 0.5], ["O", "24e", 0.2598, 0, 0]], "relaxed_in": "r²SCAN", "starting_structure": "a calculated one from the Alexandria database"}, "values": {"band_gap_eV": 1.22, "gap_type": "direct", "valence_top_at": "X", "conduction_bottom_at": "X", "least_direct_gap_eV": 1.22, "band_gap_with_spin_orbit_eV": 0.96, "least_direct_gap_with_spin_orbit_eV": 0.96}, "ground_state": {"method": "r²SCAN", "program": "dft", "energy_above_hull_meV_per_atom": 112, "band_gap_eV": 0.0, "band_gap_with_spin_orbit_eV": 0.0, "magnetic_order": "none"}, "notes_on_the_results": {"notes": ["The structure was relaxed as a metal's, since r²SCAN leaves it no gap.", "The remaining notes are on the crystal's structure and ground state.", "The ground state's bands, in r²SCAN, touch or overlap only slightly, and that functional can close a real gap.", "Spin–orbit coupling takes the ground state's density of states at the Fermi level from 0.16 to 0.31 per eV per atom."]}, "run_times": {"this_property": ["HSE06 single point with band energies (10 atoms, 5×5×5 k-mesh, bands at 3 k-points): 53 s on 16 vCPUs (Intel Xeon).", "HSE06+SOC single point with band energies, 2 runs (10 atoms, 5×5×5 k-mesh): 3.8 min (bands at 2 k-points) and 8.6 min (bands at 3 k-points) on 16 vCPUs (Intel Xeon).", "Together these used 3.5 vCPU-hours."]}}